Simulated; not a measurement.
{"formula": "Hf9InAl2", "space_group": "P4/mmm", "property": "relaxed structure and formation energy", "method": {"name": "r²SCAN", "program": "dft", "known_error": "On alloys and other crystals with few anions or none in our tests, it missed measured formation enthalpies by 0.05 eV per atom and volumes by 1.5% on average. Its competing phases and elements may have used any of our builds. Put on one zero, their energies agreed within 0.13 meV per atom in nine of ten, but about one magnetic run in fifty ended in another state."}, "notes": ["A learned potential took the relaxation's first steps, and DFT finished it. No distortion of lower symmetry was looked for, except any that an order of spins or orbitals brings, so the crystal may be unstable against one.", "The values with spin–orbit coupling rest on a further run, with no atom moved. All the others leave it out.", "The hull is built from a list of measured and predicted phases of these elements, in the same method. Most of those were relaxed by a learned potential and then loosely by DFT, which in a few left the potential's cell as it was.", "In our tests the cohesive energies of 22 transition metals missed by 0.4 eV per atom on average, and a compound carries its elements' errors in proportion.", "The states at the Fermi level are averaged over about 0.1 eV.", "A label such as Hf1 counts that element's sites, in the structure's order.", "The formation energy is relative to hcp Hf, tetragonal In and fcc Al.", "Our list of phases has no other structure of this formula, so none was compared."], "values": {"formation_energy_eV_per_atom": -0.224, "energy_above_hull_meV_per_atom": 11, "cohesive_energy_eV_per_atom": 5.79, "band_gap_eV": 0.0, "states_at_fermi_level_per_eV_per_atom": 0.78, "unenhanced_sommerfeld_coefficient_mJ_per_K2_per_mol_of_atoms": 1.84, "density_g_per_cm3": 11.92, "volume_Å3_per_atom": 20.61, "magnetic_order": "none", "formation_energy_with_spin_orbit_eV_per_atom": -0.221, "band_gap_with_spin_orbit_eV": 0.0, "states_at_fermi_level_with_spin_orbit_per_eV_per_atom": 0.82, "dimensions_of_bonding": 3, "is_polar": false, "nearest_neighbours_Å": {"Hf–Al": 3.04, "Hf–Hf": 3.05, "Hf–In": 3.08}, "neighbours": {"Hf1": "4 In at 3.08 Å and 8 Hf at 3.13 Å [cuboctahedron]", "Hf2": "8 Hf (4 at 3.06 and 4 at 3.08 Å) and 4 Al at 3.06 Å [cuboctahedron]", "Hf3": "8 Hf (4 at 3.05 and 4 at 3.06 Å) and 4 Al at 3.08 Å [cuboctahedron]", "Hf4": "2 Al at 3.04 Å, 8 Hf (2 at 3.05, 4 at 3.08 and 2 at 3.13 Å) and 2 In at 3.13 Å [cuboctahedron]", "In": "12 Hf (4 at 3.08 and 8 at 3.13 Å) [cuboctahedron]", "Al": "12 Hf (4 at 3.04, 4 at 3.06 and 4 at 3.08 Å) [cuboctahedron]"}, "lowest_mixture_of_other_formulas": [{"formula": "Hf4Al3", "space_group": "P6/mmm", "share_of_atoms": 0.389, "formation_energy_eV_per_atom": -0.446, "structure_is_from": "the Materials Project"}, {"formula": "Hf3In", "space_group": "I4/mmm", "share_of_atoms": 0.333, "formation_energy_eV_per_atom": -0.185, "structure_is_by_analogy": true}, {"formula": "Hf", "share_of_atoms": 0.278}], "energy_above_that_mixture_meV_per_atom": 11}, "structure": {"cell": {"a": 4.352, "c": 13.059}, "sites": [["Hf", "1a", 0, 0, 0], ["Hf", "2e", 0, 0.5, 0.5], ["Hf", "2g", 0, 0, 0.3357], ["Hf", "4i", 0, 0.5, 0.1723], ["In", "1c", 0.5, 0.5, 0], ["Al", "2h", 0.5, 0.5, 0.3352]], "relaxed_in": "r²SCAN", "before_relaxation": {"source": "a calculated one from the Alexandria database", "space_group": "P4/mmm", "cell": {"a": 4.366, "c": 13.097}, "sites": [["Hf", "1a", 0, 0, 0], ["Hf", "2e", 0, 0.5, 0.5], ["Hf", "2g", 0, 0, 0.3358], ["Hf", "4i", 0, 0.5, 0.1726], ["In", "1c", 0.5, 0.5, 0], ["Al", "2h", 0.5, 0.5, 0.3353]]}}, "notes_on_the_results": {"notes": ["No lower state came from starting with parallel or opposed spins. The first, coarse run had moments, which died in the relaxation."]}, "run_times": {"relaxation_and_ground_state": ["The learned potential PET-MAD, first guess at the structure, which DFT may not use (12 atoms): 10 s on 4 vCPUs (Intel Xeon).", "r²SCAN single point, 22 runs (12 atoms): from 17 s (36 k-points, spin-polarised) to 66 s (128 k-points, spin-polarised, light settings) on 4 vCPUs, summing to 13 min.", "r²SCAN relaxation, 2 runs (12 atoms, 144 k-points, spin-polarised, 4 steps): 22 to 36 s each on 16 vCPUs.", "r²SCAN single point with band energies (12 atoms, 243 k-points, bands at 111 k-points): 16 s on 16 vCPUs (AMD EPYC).", "r²SCAN single point with density of states (12 atoms, 147 k-points, 1,176-point k-mesh for the density of states): 15 s on 16 vCPUs (AMD EPYC).", "r²SCAN+SOC single point with density of states (12 atoms, 147 k-points, 1,176-point k-mesh for the density of states): 54 s on 16 vCPUs (AMD EPYC).", "Together these used 89 vCPU-minutes."]}}